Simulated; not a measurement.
{"material": "amorphous SiO₂/largely crystalline HfO₂ with an oxide layer of Gd", "family": "dipole layers between amorphous silica and largely crystalline hafnia", "design": {"dopant": "Gd", "codopant": null, "share": 50}, "added_cations_1e14_per_cm2": {"Gd": 7.26}, "method": "Learned potentials made this structure. NEP89 quenched the two films, and PET-MAD relaxed them, and then, with every mass set to 25 u, melted the middle of the stack at 5000 K, held it at 3200 K for 4.5 ps, cooled it to 1400 K in 9 ps and then to 100 K, and relaxed it. r²SCAN in VASP at 420 eV (PAW, Γ point, dipole correction) then relaxed it for up to 12 steps, towards 0.12 eV/Å. Atoms tagged 0 stayed where the potentials put them, and those tagged 2 moved as one body. A threshold shift is the vacuum step of a blank, which is the same stack with a layer of HfO₂, less this stack's. The learned potential is poor for open 4f shells, so it melted Y in place of Gd, and only the DFT relaxation tells the two apart. There Gd is trivalent, with its 4f electrons held in the core, so their levels are left out of the gap. Our DFT code has no PAW file of Eu, Gd or Yb with 4f in the core, so VASP calculated these cells. The undoped ones are our DFT code's.", "check_against_measurements": "This method missed its check: for six elements, differences between mean shifts were 0.32 V off, where 0.25 was allowed and predicting no change gives 0.44. That supports a large change's direction, and not its size. The other quantities are unchecked. Measured with Gd alone, in other stacks: about −0.35 V from a cap of unknown dose, though +0.11 V without the gate's silicon overlayer (Caraveo-Frescas et al., Applied Physics Letters, 2012).", "limits": "There is no silicon channel, gate metal or fixed charge, and the layer was put at the interface by hand. The potentials have no explicit long-range electrostatics. PET-MAD's energies favour large dipoles more than r²SCAN's do, so it probably exaggerates differences between layers. The slab's free faces can set its gap. The melt's height is fixed by an assumed volume for each oxide, which the added thickness mostly repeats.", "note": "This is one small glass. Its step scatters from glass to glass by 0.6 to 1.2 V, depending on the layer, so only the mean of many is a prediction. A state's shares are of its weight inside VASP's PAW spheres, and another division would give other shares.", "zero_of_the_shifts": "The blank only adds HfO₂ to HfO₂, which should shift nothing, yet its vacuum step lies 0.26 ± 0.05 V from that of the stack with no layer, for an unknown cause. So the zero of these shifts is unsure by about that much, and those from the blank were mostly more negative than the measured ones.", "threshold_shift_of_all_cells_V": {"mean": -0.396, "standard_error": 0.07, "cells": 127, "mean_from_the_stack_with_no_layer": -0.132}, "r2SCAN": {"vacuum_step_hafnia_less_silica_eV": -2.327, "slab_gap_eV": 3.345, "highest_filled_state_shares": {"O": 0.98, "Si": 0.02, "Hf": 0.0, "Gd": 0.0}, "lowest_empty_state_shares": {"O": 0.14, "Si": 0.0, "Hf": 0.86, "Gd": 0.0}, "threshold_shift_V": 0.899, "largest_force_left_eV_per_angstrom": 0.304, "dopants": {"Gd": {"effective_coordination_number": 4.85, "oxygen_bond_angstrom": 2.264, "share_of_its_oxygens_on_Si": 0.56, "share_of_its_oxygens_on_Hf": 0.41}}, "Si_O_Si_bridges": 43, "oxygens_on_one_Si": 11, "O_O_bonds": 0}, "structure_from_the_learned_potentials": {"cell_angstrom": [10.5, 10.5, 29.0], "elements": "O Si Si Si O O O Si O O O Si Si O Si O Si Si Si O Si O O Si O O O Si Si O O O O O Si O O Si O O Si O O O O Si O O Si O O O O Si O Si O O O Si Si O O Si O O O O O O O O O O O O O O O Hf O O O Hf O O O Hf O O Hf O Hf O O O O Hf O O O Hf O O Hf O O Hf Hf Hf O O O Hf O Hf O O O O O Hf Hf Hf Hf O O O Hf Hf O O Hf O O O Hf Hf Hf O Hf O O O Gd O Gd O Gd Gd O O Gd O O O O O O Gd O Gd O Gd", "tags": "00111100000110111001000110100110001110100111110011010100111110001101111012212111111212121221211121122221122121122121221212122111122212221121222111111111111111111111", "positions_angstrom": [[3.377, 3.662, 5.798], [4.443, 4.417, 6.782], [7.213, 6.52, 9.083], [8.271, 2.376, 12.997], [7.283, 9.86, 10.656], [10.16, 5.319, 13.703], [4.053, 10.207, 8.247], [3.452, 9.07, 7.244], [10.32, 10.194, 5.612], [0.429, 7.787, 6.895], [9.6, 4.135, 7.11], [5.04, 7.238, 10.927], [4.334, 10.196, 9.832], [0.727, 4.237, 5.154], [3.308, 2.977, 12.488], [3.052, 0.372, 10.49], [0.49, 8.347, 11.284], [1.226, 7.245, 8.243], [0.24, 4.218, 8.228], [4.156, 2.246, 13.687], [5.361, 7.169, 6.726], [0.87, 9.965, 8.067], [9.397, 2.346, 5.121], [5.362, 7.943, 14.026], [0.608, 1.28, 10.013], [4.699, 8.564, 6.34], [7.755, 2.149, 9.889], [9.644, 3.925, 5.523], [10.428, 0.563, 8.742], [1.127, 9.8, 11.737], [9.162, 10.213, 9.197], [4.219, 6.012, 6.659], [7.773, 5.666, 7.754], [6.551, 6.678, 5.734], [1.66, 0.711, 11.124], [7.289, 2.94, 14.189], [9.954, 3.835, 9.646], [0.819, 9.331, 6.566], [7.123, 1.39, 12.26], [2.749, 7.837, 8.082], [1.814, 3.294, 6.001], [8.396, 7.704, 9.102], [9.516, 1.61, 13.594], [4.964, 7.386, 12.562], [2.499, 4.221, 13.107], [0.033, 6.913, 13.928], [6.019, 4.172, 6.389], [0.948, 5.666, 8.34], [6.946, 0.942, 10.667], [5.43, 0.857, 10.166], [9.992, 1.498, 7.488], [0.794, 7.263, 12.474], [1.41, 1.772, 5.59], [3.663, 4.426, 9.92], [2.364, 9.515, 6.116], [7.235, 5.285, 6.244], [1.067, 6.851, 15.194], [4.188, 3.354, 11.134], [0.882, 7.782, 9.809], [8.387, 3.639, 10.224], [8.509, 8.993, 10.044], [4.112, 3.984, 8.307], [5.928, 7.349, 8.254], [10.37, 1.303, 5.907], [4.208, 5.938, 10.341], [1.934, 1.992, 12.113], [1.483, 3.366, 7.599], [9.402, 8.593, 11.327], [4.495, 8.7, 10.411], [7.526, 4.933, 9.981], [2.077, 4.373, 10.222], [8.346, 4.826, 5.128], [10.47, 6.629, 18.296], [3.385, 5.306, 22.062], [10.384, 0.055, 22.058], [8.735, 3.897, 19.95], [6.884, 7.833, 21.871], [6.939, 6.803, 18.012], [3.464, 9.596, 18.065], [3.47, 8.192, 19.743], [1.545, 3.884, 20.057], [10.351, 1.416, 18.015], [6.253, 9.354, 14.2], [10.385, 3.832, 23.447], [10.36, 9.389, 18.189], [8.633, 2.538, 23.819], [2.986, 1.777, 18.003], [1.634, 1.169, 22.341], [1.569, 1.35, 20.158], [5.133, 7.791, 23.827], [3.385, 3.83, 23.444], [7.022, 1.474, 18.221], [5.136, 1.168, 22.341], [8.536, 9.189, 19.832], [1.706, 6.718, 20.249], [5.0, 1.121, 16.316], [3.383, 2.579, 21.858], [8.641, 0.104, 18.314], [5.091, 1.684, 19.985], [1.638, 4.978, 23.878], [3.384, 0.052, 22.055], [8.634, 6.424, 22.358], [1.634, 2.538, 23.812], [5.085, 4.599, 16.413], [1.694, 5.361, 18.682], [8.635, 10.235, 23.875], [10.385, 5.308, 22.066], [6.832, 8.09, 19.656], [10.383, 9.088, 23.454], [1.582, 0.097, 18.319], [5.152, 6.723, 20.107], [5.134, 2.537, 23.813], [10.377, 2.583, 21.86], [8.651, 5.382, 18.526], [5.135, 4.977, 23.877], [10.382, 8.062, 19.734], [10.375, 7.835, 21.872], [8.632, 7.792, 23.833], [6.405, 6.896, 14.76], [6.883, 2.581, 21.859], [3.337, 6.926, 18.096], [8.634, 1.171, 22.344], [7.049, 2.697, 19.776], [5.136, 6.42, 22.355], [6.886, 3.83, 23.446], [8.707, 1.381, 20.157], [5.198, 9.331, 19.885], [2.223, 4.801, 16.83], [5.235, 0.294, 18.16], [3.384, 9.086, 23.45], [6.886, 5.306, 22.063], [1.636, 10.233, 23.872], [10.387, 2.726, 19.653], [5.133, 10.233, 23.873], [1.632, 7.792, 23.825], [8.636, 4.979, 23.879], [5.129, 5.602, 18.183], [3.21, 2.673, 19.79], [6.884, 9.086, 23.453], [3.78, 4.414, 19.054], [1.634, 6.421, 22.355], [6.885, 0.053, 22.058], [3.382, 7.831, 21.87], [8.594, 6.68, 20.168], [2.51, 8.132, 16.247], [1.171, 2.696, 15.498], [10.482, 0.905, 15.441], [8.582, 5.116, 16.47], [3.277, 2.977, 16.066], [7.782, 8.494, 15.701], [10.435, 4.18, 18.143], [1.551, 10.142, 16.282], [0.733, 4.3, 11.881], [8.794, 3.47, 11.86], [1.679, 9.193, 19.856], [6.579, 7.021, 10.583], [6.778, 9.438, 17.86], [6.635, 4.362, 18.766], [4.053, 8.169, 14.914], [6.874, 4.85, 15.251], [8.634, 10.458, 16.231], [0.29, 4.659, 15.834], [9.326, 7.882, 14.372], [5.851, 1.047, 14.362]]}, "structure_after_r2SCAN": {"cell_angstrom": [10.5, 10.5, 29.0], "elements": "O Si Si Si O O O Si O O O Si Si O Si O Si Si Si O Si O O Si O O O Si Si O O O O O Si O O Si O O Si O O O O Si O O Si O O O O Si O Si O O O Si Si O O Si O O O O O O O O O O O O O O O Hf O O O Hf O O O Hf O O Hf O Hf O O O O Hf O O O Hf O O Hf O O Hf Hf Hf O O O Hf O Hf O O O O O Hf Hf Hf Hf O O O Hf Hf O O Hf O O O Hf Hf Hf O Hf O O O Gd O Gd O Gd Gd O O Gd O O O O O O Gd O Gd O Gd", "tags": "00111100000110111001000110100110001110100111110011010100111110001101111012212111111212121221211121122221122121122121221212122111122212221121222111111111111111111111", "positions_angstrom": [[3.377, 3.662, 5.798], [4.443, 4.417, 6.782], [7.172, 6.476, 9.076], [8.413, 2.202, 12.723], [7.114, 9.754, 10.269], [10.071, 5.152, 13.406], [4.053, 10.207, 8.247], [3.452, 9.07, 7.244], [10.32, 10.194, 5.612], [0.429, 7.787, 6.895], [9.6, 4.135, 7.11], [4.954, 7.162, 10.825], [4.287, 10.143, 9.828], [0.727, 4.237, 5.154], [3.37, 2.93, 12.414], [2.911, 0.18, 10.39], [0.404, 8.342, 11.23], [1.226, 7.245, 8.243], [0.24, 4.218, 8.228], [4.325, 2.181, 13.513], [5.361, 7.169, 6.726], [0.87, 9.965, 8.067], [9.397, 2.346, 5.121], [5.438, 7.737, 13.825], [0.554, 1.283, 10.058], [4.699, 8.564, 6.34], [7.626, 2.103, 9.688], [9.644, 3.925, 5.523], [10.428, 0.563, 8.742], [1.03, 9.776, 11.812], [9.18, 10.191, 9.189], [4.219, 6.012, 6.659], [7.773, 5.666, 7.754], [6.551, 6.678, 5.734], [1.616, 0.624, 11.119], [7.54, 2.551, 14.054], [9.855, 3.804, 9.584], [0.819, 9.331, 6.566], [7.371, 1.102, 12.052], [2.749, 7.837, 8.082], [1.814, 3.294, 6.001], [8.417, 7.595, 9.114], [9.915, 1.754, 13.043], [4.776, 7.248, 12.447], [2.46, 4.058, 13.118], [0.042, 6.714, 13.677], [6.019, 4.172, 6.389], [0.948, 5.666, 8.34], [6.903, 0.848, 10.471], [5.298, 0.84, 10.316], [9.992, 1.498, 7.488], [0.778, 7.195, 12.293], [1.41, 1.772, 5.59], [3.592, 4.388, 9.862], [2.364, 9.515, 6.116], [7.235, 5.285, 6.244], [1.143, 6.553, 14.856], [4.208, 3.387, 11.08], [0.81, 7.861, 9.742], [8.246, 3.598, 10.052], [8.479, 8.944, 9.949], [4.112, 3.984, 8.307], [5.928, 7.349, 8.254], [10.37, 1.303, 5.907], [4.079, 5.922, 10.215], [2.06, 1.858, 12.081], [1.483, 3.366, 7.599], [9.315, 8.646, 11.305], [4.47, 8.652, 10.371], [7.339, 4.863, 9.869], [2.01, 4.197, 10.174], [8.346, 4.826, 5.128], [10.632, 6.455, 17.886], [3.539, 5.13, 21.616], [10.538, -0.121, 21.613], [8.884, 3.699, 19.522], [7.037, 7.657, 21.426], [7.103, 6.669, 17.579], [3.618, 9.447, 17.756], [3.618, 8.024, 19.346], [1.715, 3.688, 19.649], [10.499, 1.227, 17.65], [6.322, 9.146, 13.924], [10.538, 3.656, 23.002], [10.485, 9.204, 17.751], [8.787, 2.362, 23.373], [3.072, 1.593, 17.627], [1.788, 0.993, 21.896], [1.723, 1.164, 19.759], [5.287, 7.615, 23.381], [3.539, 3.654, 22.999], [7.178, 1.31, 17.825], [5.29, 0.992, 21.896], [8.699, 9.018, 19.42], [1.852, 6.539, 19.84], [5.11, 0.921, 16.056], [3.537, 2.403, 21.412], [8.805, -0.042, 17.914], [5.241, 1.492, 19.576], [1.792, 4.802, 23.433], [3.538, -0.124, 21.61], [8.788, 6.248, 21.913], [1.787, 2.362, 23.366], [5.29, 4.441, 16.034], [1.846, 5.177, 18.307], [8.788, 10.059, 23.43], [10.539, 5.132, 21.62], [6.996, 7.918, 19.26], [10.537, 8.912, 23.008], [1.73, -0.074, 17.911], [5.325, 6.544, 19.692], [5.288, 2.361, 23.368], [10.531, 2.407, 21.415], [8.801, 5.191, 18.135], [5.289, 4.801, 23.431], [10.52, 7.893, 19.298], [10.529, 7.659, 21.427], [8.785, 7.616, 23.388], [6.578, 6.69, 14.359], [7.037, 2.405, 21.413], [3.491, 6.724, 17.762], [8.788, 0.995, 21.898], [7.201, 2.537, 19.35], [5.29, 6.244, 21.909], [7.04, 3.654, 23.001], [8.855, 1.211, 19.744], [5.361, 9.136, 19.527], [2.372, 4.659, 16.46], [5.389, 0.1, 17.856], [3.538, 8.91, 23.005], [7.04, 5.13, 21.618], [1.789, 10.057, 23.427], [10.547, 2.54, 19.249], [5.287, 10.057, 23.428], [1.785, 7.616, 23.38], [8.79, 4.803, 23.434], [5.289, 5.436, 17.775], [3.358, 2.496, 19.366], [7.038, 8.91, 23.007], [3.955, 4.204, 18.606], [1.788, 6.245, 21.91], [7.039, -0.123, 21.613], [3.536, 7.655, 21.424], [8.742, 6.506, 19.745], [2.52, 7.84, 15.96], [1.292, 2.399, 15.234], [10.649, 0.604, 14.937], [8.696, 4.89, 16.13], [3.438, 2.818, 15.716], [7.834, 8.252, 15.516], [10.595, 4.013, 17.783], [1.715, 9.931, 15.907], [0.612, 3.815, 11.802], [8.572, 3.452, 11.683], [1.801, 8.995, 19.415], [6.515, 6.951, 10.576], [6.937, 9.281, 17.535], [6.783, 4.229, 18.411], [4.291, 7.906, 14.926], [7.061, 4.628, 14.792], [8.733, 10.34, 15.83], [0.423, 4.388, 15.472], [9.443, 7.76, 14.202], [5.998, 0.823, 14.138]]}, "run_times": ["melt and quench of 2 cells with the learned potential PET-MAD, 64 runs (164 atoms): 2,354 to 4,982 s each on 4 vCPUs (AMD EPYC, Intel Xeon).", "r²SCAN relaxation in VASP, 128 runs (164 atoms): 1,077 to 14,718 s each on 16 vCPUs (AMD EPYC, Intel Xeon).", "HSE06 single point in VASP, 4 runs (164 atoms): 1,086 to 1,858 s each on 16 vCPUs (AMD EPYC)."]}